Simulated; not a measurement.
{"formula": "TaPtGa", "space_group": "F-43m", "property": "elastic stiffness", "method": {"name": "r²SCAN, from the stresses under strains of about 1% with the atoms relaxed, at 0 K", "program": "dft", "known_error": "In our tests of r²SCAN on semiconductors and insulators without moments, the bulk modulus was typically 6% from the measured one (167 crystals), and the shear modulus 4%, mostly too high (57)."}, "notes": ["The constants are the independent ones, in Voigt's notation.", "The first three moduli are a polycrystal's, as Hill's means of Reuss's and Voigt's bounds, and they give the sound speeds and the Debye temperature. The hydrostatic bulk modulus is a single crystal's, in the limit of zero pressure. The minimum conductivity is Cahill's estimate of what vibrations alone would carry in the same solid fully disordered, at high temperature, and isn't the crystal's.", "An elastically stable crystal can still have unstable vibrations.", "The values leave out spin–orbit coupling.", "The remaining notes are on the crystal's structure and ground state.", "In an intermetallic compound, boride, carbide or silicide of a transition metal, the gap in r²SCAN can be too wide as well as too narrow.", "With spin–orbit coupling a gap in r²SCAN is usually too narrow, so it needn't be nearer the real one than the gap without."], "values": {"bulk_modulus_GPa": 194, "shear_modulus_GPa": 78.7, "young_modulus_GPa": 208, "poisson_ratio": 0.32, "elastically_stable": true, "elastic_constants_GPa": {"C11": 264, "C12": 159, "C44": 103}, "density_g_per_cm3": 13.6, "hydrostatic_bulk_modulus_GPa": 194, "bulk_modulus_bounds_GPa": [194, 194], "shear_modulus_bounds_GPa": [74.4, 83.0], "universal_anisotropy_index": 0.58, "bulk_over_shear_modulus": 2.46, "young_moduli_along_x_y_z_GPa": [144, 144, 144], "linear_compressibilities_along_x_y_z_per_TPa": [1.72, 1.72, 1.72], "longitudinal_sound_speed_km_per_s": 4.69, "transverse_sound_speed_km_per_s": 2.41, "mean_sound_speed_km_per_s": 2.7, "debye_temperature_K": 305, "minimum_lattice_thermal_conductivity_W_per_m_K": 0.77}, "structure": {"cell": {"a": 6.018}, "sites": [["Ta", "4a", 0, 0, 0], ["Pt", "4c", 0.25, 0.25, 0.25], ["Ga", "4b", 0.5, 0.5, 0.5]], "relaxed_in": "r²SCAN", "starting_structure": "a calculated one from the Open Quantum Materials Database"}, "ground_state": {"method": "r²SCAN", "program": "dft", "energy_above_hull_meV_per_atom": 0, "magnetic_order": "none"}, "run_times": {"this_property": ["r²SCAN relaxation in a fixed cell for the elastic constants, 2 runs (3 atoms, 7×7×7 k-mesh, 4 steps): 13 s each on 4 vCPUs (AMD EPYC)."]}}